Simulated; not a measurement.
{"formula": "Ag2In2SiS6", "space_group": "Cc", "property": "Pockels effect", "method": {"name": "r²SCAN perturbation theory for χ⁽²⁾, the Raman tensors, the Born charges and the vibrations at Γ, in a clamped cell at 0 K and at low optical frequency", "program": "The DFT code, with our own scripts for combining those by Veithen, Gonze and Ghosez's formula", "known_error": "In our tests on three crystals whose gaps in r²SCAN are under 1.5 eV, CdSe's r was 0.9 times the measured one, GaAs's 1.4 times, and CuCl's had the wrong sign."}, "notes": ["r is in Voigt's notation, with x along a, y along b and z normal to both. Symmetry gives the entries that aren't listed, and all change sign in the inverted crystal.", "Each largest value is over all polarisations of the light and directions of the field. The field's sense, which isn't given, is the one that makes r positive, and its parts' signs follow that.", "A field E changes the refractive index n by −n³rE/2.", "The electrons' and the ions' parts are given for the six largest entries only.", "The remaining notes are on the crystal's structure and ground state.", "r²SCAN puts Cu's and Ag's filled d levels too high, so such a compound's gap is typically 0.6 to 1.1 eV too narrow, and can close."], "values": {"largest_r_pm_per_V": 2.8, "largest_n3r_pm_per_V": 40.3, "largest_n3r_over_the_permittivity_along_the_field_pm_per_V": 4.01, "of_the_largest_r": {"light_polarised": "at θ = 85° from z and φ = 0° from x", "field": "at θ = 74° from z and φ = 0° from x", "electrons_part_pm_per_V": 0.99, "ions_part_pm_per_V": 1.81, "clamped_permittivity_along_the_field": 10.1, "vibrations_that_give_most": [{"frequency_cm-1": 119, "part_pm_per_V": 1.03, "kinetic_energy": "47% on S, 25% on In and 23% on Ag"}, {"frequency_cm-1": 69, "part_pm_per_V": 0.51, "kinetic_energy": "40% on Ag, 35% on In and 25% on S"}]}, "of_the_largest_n3r_over_the_permittivity": {"light_polarised": "along a", "field": "at θ = 65° from z and φ = 0° from x", "refractive_index": 2.435, "r_pm_per_V": 2.77, "electrons_part_pm_per_V": 0.97, "ions_part_pm_per_V": 1.8, "clamped_permittivity_along_the_field": 10.0, "vibrations_that_give_most": [{"frequency_cm-1": 119, "part_pm_per_V": 1.16, "kinetic_energy": "47% on S, 25% on In and 23% on Ag"}]}, "r_pm_per_V": {"r11": -2.6, "r42": -2.09, "r53": 1.23, "r31": 1.23, "r23": -1.05, "r13": -1.0, "r51": -0.71, "r33": 0.08, "r62": -0.03, "r21": -0.03}, "electrons_parts_pm_per_V": {"r11": -0.82, "r42": -0.83, "r53": 0.5, "r31": 0.49, "r23": -0.88, "r13": -0.53}, "ions_parts_pm_per_V": {"r11": -1.77, "r42": -1.26, "r53": 0.73, "r31": 0.74, "r23": -0.17, "r13": -0.46}, "refractive_indices_for_light_polarised": {"along b": 2.374, "at θ = 63° from z and φ = 0° from x": 2.431, "at θ = 27° from z and φ = 180° from x": 2.448}}, "structure": {"cell": {"a": 12.247, "b": 7.209, "c": 12.225, "beta": 109.39}, "sites": [["Ag", "4a", 0, 0.0871, 0], ["Ag", "4a", 0.1998, 0.2908, 0.6515], ["In", "4a", 0.019, 0.4055, 0.3023], ["In", "4a", 0.3388, 0.0616, 0.0001], ["Si", "4a", 0.2722, 0.2327, 0.2445], ["S", "4a", 0.0087, 0.2633, 0.4838], ["S", "4a", 0.2021, 0.2564, 0.0613], ["S", "4a", 0.2011, 0.003, 0.7994], ["S", "4a", 0.2231, 0.474, 0.3183], ["S", "4a", 0.393, 0.2293, 0.6156], ["S", "4a", 0.4551, 0.2401, 0.2957]], "relaxed_in": "r²SCAN", "starting_structure": "a calculated one from the Materials Project"}, "ground_state": {"method": "r²SCAN", "program": "dft", "energy_above_hull_meV_per_atom": 0, "magnetic_order": "none"}, "notes_on_the_results": {"notes": ["The electrons' response keeps r²SCAN's own gap, which is about 1.4 eV on its k-mesh, though a mesh can miss the band edges. The cell is clamped, as above its acoustic resonances, so the part that a piezoelectric strain adds is left out.", "The product n³r is largest for about the same light and field as r."]}, "run_times": {"this_property": ["r²SCAN DFPT Raman tensors and χ⁽²⁾ with their ground state (22 atoms, 32 k-points, 196-point k-mesh for the density and further k-points of its own for the field's response): 14 min on 16 vCPUs (AMD EPYC).", "r²SCAN DFPT Γ-point phonons, permittivity and Born charges with their ground state (22 atoms, 63 k-points, further k-points of its own for the field's response): 4.5 min on 16 vCPUs (AMD EPYC).", "Together these used 4.9 vCPU-hours."]}}